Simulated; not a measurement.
{"film": "Mo3Si", "face": "Mo₃Si(110)", "precursor": "MoF5", "co_reactants": ["SiH4", "H2"], "about": "A calculated cycle of thermal atomic layer deposition (ALD), in growth on one face of the film itself, so it says nothing of nucleation on another material. Its values are calculated, and use a measurement only where they say so. The precursor and the process may never have been tried, and volatility wasn't calculated. * marks an adsorbed species, (g) a gas and (s) a solid. Formulas show which atoms are joined, and no multiple bonds.", "caveat": "In rev-vdW-DF2's tests of this slab with Cl, CO and an adatom, a finer k-mesh than the energies' moved an energy of adsorption by up to 0.008 eV (0.5%), a wider cell (where the site was the same) by 0.005 eV (0.3%), and more held layers by 0.05 eV (3.1%), where the percentages are of those energies' mean size.", "series": ["Thermal ALD on Mo₃Si(110) with SiH4 and then H2, in which the metal's precursor changes", "Thermal ALD on Mo₃Si(110) from MoF5, in which the co-reactant changes", "Thermal ALD from MoF5 and SiH4 and then H2, in which the film or its face changes"], "conditions": "MoF5 at 10 Pa for 2 s, then SiH4 at 100 Pa for 10 s, then H2 at 100 Pa for 10 s, each followed by 5 s in vacuum. Single MoF5 units are in equilibrium with larger molecules, which are taken to land as such units with no barrier.", "method": {"slab": "The slab was cut from the crystal at rev-vdW-DF2's lattice (a = 4.891 Å), and is 6.7 Å thick, with its lowest 44% of atoms held and Si outermost. In rev-vdW-DF2 it had the lowest surface energy of 15 endings of 5 low-index faces that aren't polar, each in its smallest cell, at chemical potentials midway between those of the film's equilibria with its two neighbouring solids.", "dft": "Plane-wave PAW DFT in our DFT code. Each adsorbed fragment and each step was calculated alone on a slab about 11 to 14 Å wide. Learned potentials proposed poses and paths, and rev-vdW-DF2 gave the structures and the adsorbates' harmonic vibrations. r²SCAN+rVV10, optB88-vdW and RPBE are single points on those. optB88-vdW is close kin to rev-vdW-DF2, so their agreement shows little. RPBE has no dispersion, and can leave a molecule unbound on those structures, which acts as a false barrier to its landing, so its kinetics means little for bulky precursors.", "network": "The steps were listed by rule: the loss of each ligand, the scissions of small fragments, chosen transfers of H and of ligands, and the ways to volatile products. A step outside that list may be faster. A metal complex or silane that any of our cycles doses is taken only in the pose in which it lands, even where a step makes it on the face. Some have a form that is lower by 0.2 to about 2 eV, so such a step can be far too slow.", "rates": "Harmonic transition-state theory, on the adsorbates' own modes less a saddle's lowest, with those under 50 cm⁻¹ raised to that, and ideal gases with their full entropy. There's no tunnelling, and equivalent paths count once. Diffusion and a molecule's landing in its adsorbed state are assumed to have no barrier. An atom joins or leaves a solid, with no barrier, as a bare adatom. On a flat face a lone one usually lies well above the solid, so the last ligand may leave more easily at a real step or island. A metal atom can also do so with one of the face's O, as at a kink, and in a further run with one halogen. Either can give etching, which may or may not be real. Where DFT's layers of a compound film's own elements, or of Al or Zn, gather into islands, atoms also pass straight between those and the solids, which can speed etching as well as growth, though a step's values are a lone adatom's. Other atoms first have to leave theirs.", "simulation": "Our own mean-field rate equations, with 15 sites a nm² and nothing fitted to measurements, ran from the clean face for up to 100 cycles. Residues can go on building up for thousands, so even a growth that isn't marked as still changing may later fall, or stop. By-products never return, one with a metal, Si or B but no C or H leaves no faster than its vapour pressure in that functional allows (where it isn't also a reactant, and the calculated solids and 100 Pa of O2 can make it up; RPBE's is often many powers of ten above the others', and can give false etching), and the face keeps its structure. In a cycle, residues stay on top and block the face, and a solid that their chemical potentials favour is only noted. The precursor was also run by itself, on the steps that all its cycles on this face share, and once more with its metal's carbides, nitrides, oxides and phosphides free to grow and one atomic layer of the film within reach. Any carbon of its own can also become graphite, with no barrier, in a third such run, and in no other. In those three its own O, and its N except on a nitride, are crowded as its other fragments are. No other solid has a surface of its own, so the model can miss the growth of an oxide that ends a real window. The cycles ended sooner only where they repeated exactly, or were very slow to integrate. Any others are marked as still changing if their deposit varied by over 5% plus 0.005 atoms a nm² in the last 30, unless they swing. A swing's mean can depend on the time steps. The metal and each calculated compound of the film's two elements can grow, with no barrier to nucleation or to mixing, though a bare metal atom reaches a compound only through its pure solid, and one atomic layer of the earlier film can react in each cycle, or in the whole of a reactant's run by itself. Many windows rest on that depth. Si or B that nothing takes up stays adsorbed, so its dose limits itself by assumption. Bare foreign adatoms that are under 1e-20 a site name no solid, unless the face also holds islands of them, or bare carbon chains.", "crowding": "A fragment's binding weakens as in DFT's layers of it, or of one with the same two or more atoms other than H, and steeply beyond the densest, which a small cell can make too sharp for a large ligand. Any other, and NH3, is raised by the layer's spreading pressure times its van der Waals footprint, and if it's volatile by at most its binding. Any attraction in DFT's layers is left out, unless single atoms gather into islands. A gas with a calculated vapour pressure counts as volatile above 1e-4 Pa, a sharp switch that can itself start or stop the growth. Only this cycle's own layers lend their curves, so another cycle on this face may crowd the same fragment differently. A molecule that may lie on top of the layer takes almost no room, so one that evaporates slowly can pile up past a layer. A metal complex's saddle is raised as its reactants are, and any other by the mean of its two sides. There are no hydrogen bonds between unlike species, so NH3 and H2O are hindered too much. In 5678 of our rev-vdW-DF2 calculations of a fragment or a saddle in a layer of another, made after this rule was chosen, the mean rise was 0.52 eV, and 0.80 eV by this rule, whose mean error was 0.50 eV (77% of the rises' mean size). 40% of those layers were of O, CO, Cl or F, and 75% on pure metals. A full layer can jam, since a step's products need their whole size in it, which can give a false lack of growth. Growth can be very sensitive to those sizes: making one residue 7% smaller cut one cycle's a hundredfold, and giving fragments that differ only in H their own sizes, in place of one, moved some onsets by over 200 K, in several functionals alike. The model also assumes that H crowds only H, that bare metal atoms crowd only each other, that a co-reactant's own O, N, halogen, Si, B, Al or Zn species crowd only each other (but for O beside a halide or oxide precursor), and that all the rest crowd each other. In DFT's layers those groups do crowd each other. The assumption stands in for a real layer's defects and for reactions on top of it, so the groups' amounts can add up to more than a real face holds. One further run has a single group."}, "checks_against_measurements": ["This model missed our pass mark against published processes (70% of each outcome right, and temperatures within 50 K, better than guessing their median and 75% in order). So did an earlier version, whose cases guided its changes. It ran at its own doses, on flat faces, and is fitted to no case, but wasn't built blind to any. Growth counted, self-limited or not, at any temperature that the paper tried, unless one foreign solid stayed favoured. The figures are rev-vdW-DF2's. Its new cases are too few for a pass. Of 6 processes that grew the metal, it grew it in 3, but all of those are just old cases with one more dose. In 6 that grew an oxide or a nitride, it grew no metal, but nothing else either. For 7 precursors, its temperatures of decomposition were a mean 219 K from the published ones (42% of the absolute temperature; +162 K with its sign), or 120 K (23%; +40 K) if their carbon can become graphite, against 85 K for guessing their median. Many of the published ones are only upper bounds, and one is disputed. On the old cases, which are no test of the changes, it grew the metal in 19 of the 24 that did (RPBE in 4, and rev-vdW-DF2 in 2 if every adsorbate crowds every other), and wrongly in 3 of the 11 that didn't. It was off by 78 K (16%; +58 K) in 18 lowest reported temperatures of growth, against 47 K for guessing, and by 267 K (50%; +255 K) in 8 of decomposition, or 126 K (24%; +37 K) with graphite, against 86 K. Temperatures outside 50 to 650 °C count as those ends, and without graphite 9 of the 15 precursors didn't decompose below 650 °C. Most of the processes that grew the metal burn the ligands of Ru, Rh or Ir, and none confirms the model's growth from a chloride, or of a silicide or an aluminide.", "Against the tabulated enthalpies of 26 whole reactions of 12 precursors (halides, carbonyls and RuO₄), for each molecule of precursor, the mean absolute error was 1.57 eV (47% of the mean size) in rev-vdW-DF2, 1.59 (47%) in r²SCAN+rVV10, 1.94 (57%) in optB88-vdW and 1.76 (52%) in RPBE. Every one was too far uphill in every method, so the methods' spread doesn't show this error. VASP repeated three of them in all but RPBE, and was a further 0.05 to 0.36 eV uphill (2% to 13% of the error). In rev-vdW-DF2, 93 differences between them of over 0.3 eV (5.1 on average) were 15% off, and 95% had the right sign. So rev-vdW-DF2 missed our pass mark (0.5 eV and 15%). For 3 that burn two precursors' ligands, the mean absolute error was 5.53 eV (8.9% of the mean size) in rev-vdW-DF2, 4.46 (7.1%) in r²SCAN+rVV10, 5.67 (9.1%) in optB88-vdW and 4.88 (7.8%) in RPBE. So rev-vdW-DF2 missed our pass mark (the same).", "Against 15 barriers of small molecules on Ru, Rh, Ir and NiAl, derived from measurements (three are those of functionals that match molecular beams, one of them RPBE), the mean absolute error was 0.41 eV (46% of the mean size) in rev-vdW-DF2, 0.50 (55%) in r²SCAN+rVV10, 0.35 (39%) in optB88-vdW and 0.16 (18%) in RPBE. On average rev-vdW-DF2 put the 7 from the gas 0.56 eV (77%) too low, the 5 splittings on the surface 0.29 eV (31%) too low and the 3 recombinations 0.28 eV (22%) too high. In rev-vdW-DF2, 29 differences between them of over 0.2 eV (0.87 on average) were 58% off, and 86% had the right sign. So rev-vdW-DF2 missed our pass mark (0.2 eV and 25%, with differences under 50% off and 85% right in sign). RPBE met it. Trends between faces are barely tested. No measured case had a halogen, a precursor or a large ligand, or was on Mo or a silicide.", "Against 9 binding energies of H, O and small molecules on Ru, Rh and Ir, derived from measurements, the mean absolute error was 0.33 eV (29% of the mean size) in rev-vdW-DF2, 0.49 (43%) in r²SCAN+rVV10, 0.33 (29%) in optB88-vdW and 0.29 (25%) in RPBE. In rev-vdW-DF2, all of them were too strong. RPBE's error is mostly that of NH₃ and two alkanes, which it binds too weakly or not at all. In rev-vdW-DF2, 7 differences between them of over 0.2 eV (0.61 on average) were 25% off, and 100% had the right sign. So rev-vdW-DF2 missed our pass mark (0.2 eV and 25%, with differences under 50% off and 85% right in sign). Trends between faces are barely tested. No measured case had a halogen, a precursor or a large ligand, or was on Mo or a compound."], "this_network": {"fragments": 27, "steps": {"with a saddle": 33, "with no saddle on their lowest proposed path": 2, "with an estimated top": 1, "dropped, since a fragment of theirs falls apart by itself": 1}, "layers": 7}, "how_steps_are_given": "Each functional's list is the reaction energy and the barrier (electronic, in eV), and log10 of the rate constant per second at 200, 300 and 400 °C. All are for the bare face, and count from reactants that lie apart, so crowding changes them. A rate is the constant times each reactant's coverage, and a landing's is for one site at its dose's pressure. The bonds and the prefactor are rev-vdW-DF2's, and the prefactor goes with the electronic barrier at 300 °C. The lists of fastest steps rank only scissions, chosen transfers and desorption, and not additions or most other reverse steps, which may be faster.", "cycle": {"simulation": "rev-vdW-DF2's at 250 °C", "outcome": "self-limited growth, off the film's composition; a dose converts or removes nearly all of the main solid within reach, so the amounts may depend on that assumed depth", "its last cycle's balance for each Mo atom, to two figures, without traces but with side reactions, which an endless supply of gas can make huge": "4.8 MoF5(g) + 4.7 SiH4(g) → MoSi2(s) + 3.8 MoF4(g) + 1.5 SiF4(g) + 0.47 SiHF3(g) + 0.73 SiF2(g) + 9.1 H2(g)", "doubt": "For its gases to leave at 250 °C, the model's crowding has to weaken their binding: MoF4's by at least 1.3 eV. On a real face they may stay, or react in another way.", "route": "One closed route along that cycle's net flows, for one unit of MoSi2. Others run beside it, so its net reaction needn't be the balance. On balance this route takes up no H2.", "net": {"reaction": "MoF5(g) + 13/4 SiH4(g) → MoSi2(s) + 5/4 SiF4(g) + 13/2 H2(g)", "electronic energy, and free energy at 200, 300 and 400 °C with each gas at 1 bar, in eV": {"rev-vdW-DF2": [-7.63, -9.14, -9.42, -9.72], "r²SCAN+rVV10": [-7.91, -9.42, -9.7, -10.0], "optB88-vdW": [-7.04, -8.55, -8.83, -9.13], "RPBE": [-6.52, -8.03, -8.31, -8.6]}, "agreement": "The functionals agree on the sign at 300 °C, where they differ by up to 1.39 eV, or 15% of its mean size.", "by_other_methods": {"about": "Enthalpy at 298 K, partly from measurement. The gases and the solid's free atoms are in each method, in Gaussians, with rev-vdW-DF2's vibrations. The atoms condense by their elements' measured enthalpies of sublimation (CRC Handbook, 2000), and a compound forms from its elements in rev-vdW-DF2. It has no spin–orbit coupling, whose lowering of a heavy atom would put deposition further downhill. No rate or simulation uses it. Against the tabulated enthalpies of 12 reductions of gaseous halides and oxides by H₂, the mean absolute error was 0.46 eV (20% of the mean size) in ωB97M-V, 0.55 (23%) in ωB97M(2) and 0.35 (15%) in CCSD(T). So ωB97M-V missed our pass mark (0.5 eV and 15%). On the 26 reactions by which the slabs' methods were checked, the mean absolute error was 0.72 eV (21% of the mean size) in ωB97M-V, 0.85 (25%) in ωB97M(2) and 0.32 (9.4%) in CCSD(T). On the 3 that burn ligands, the mean absolute error was 1.68 eV (2.7% of the mean size) in ωB97M-V, 1.68 (2.7%) in ωB97M(2) and 0.32 (2.1%) in CCSD(T) (on the 1 that gave a value). No scored case had Rh or Ir.", "enthalpy_at_25_°C_eV": {"CCSD(T)": -9.96, "ωB97M-V": -9.06, "ωB97M(2)": -8.89}}}, "doses": [{"dose": "MoF5", "sum": "5/8 MoSi2(s) + MoF5(g) → 13/8 Mo(s) + 5/4 SiF4(g)", "steps": [{"step": "MoF5(g) → MoF5*", "rev-vdW-DF2": [-2.89, 0.0, 3.8, 3.7, 3.7], "r²SCAN+rVV10": [-3.13, 0.0, 3.6, 3.7, 3.7], "optB88-vdW": [-2.91, 0.0, 3.8, 3.7, 3.7], "RPBE": [-1.48, 0.0, 3.8, 3.7, 3.7]}, {"step": "MoF5* → MoF4* + F*", "note": "In DFT further bonds parted beyond its top.", "rev-vdW-DF2": [-0.73, 0.21, 11.0, 11.4, 11.7], "r²SCAN+rVV10": [-0.6, 0.23, 10.7, 11.2, 11.5], "optB88-vdW": [-0.73, 0.21, 10.9, 11.3, 11.6], "RPBE": [-0.98, 0.12, 12.0, 12.2, 12.3], "bonds_at_the_saddle": "Mo–F 2.96 Å", "log10_prefactor": 13.2}, {"step": "MoF4* → MoF3* + F*", "rev-vdW-DF2": [-0.45, 0.13, 11.2, 11.4, 11.6], "r²SCAN+rVV10": [-0.43, 0.14, 11.1, 11.3, 11.5], "optB88-vdW": [-0.45, 0.13, 11.2, 11.4, 11.6], "RPBE": [-0.55, 0.16, 10.8, 11.1, 11.3], "bonds_at_the_saddle": "Mo–F 3.04 Å", "log10_prefactor": 12.6}, {"step": "MoF3* → MoF2* + F*", "note": "In DFT further bonds parted beyond its top.", "rev-vdW-DF2": [-0.08, 0.08, 12.7, 12.9, 13.0], "r²SCAN+rVV10": [0.05, 0.09, 12.6, 12.8, 12.9], "optB88-vdW": [-0.08, 0.1, 12.5, 12.7, 12.8], "RPBE": [-0.26, 0.0, 13.0, 13.1, 13.1], "bonds_at_the_saddle": "Mo–F 2.54 Å", "log10_prefactor": 13.6}, {"step": "MoF2* → MoF* + F*", "rev-vdW-DF2": [-0.5, 0.07, 11.7, 11.8, 11.9], "r²SCAN+rVV10": [-0.52, 0.09, 11.5, 11.6, 11.7], "optB88-vdW": [-0.49, 0.08, 11.6, 11.8, 11.9], "RPBE": [-0.54, 0.09, 11.5, 11.6, 11.8], "bonds_at_the_saddle": "Mo–F 1.99 Å", "log10_prefactor": 12.4}, {"step": "MoF* → Mo* + F*", "rev-vdW-DF2": [0.46, 1.07, 0.5, 2.5, 3.9], "r²SCAN+rVV10": [0.5, 1.11, 0.0, 2.1, 3.6], "optB88-vdW": [0.44, 1.01, 1.1, 3.0, 4.3], "RPBE": [0.49, 1.1, 0.2, 2.3, 3.7], "bonds_at_the_saddle": "Mo–F 4.24 Å", "log10_prefactor": 11.9}, {"step": "Mo* → Mo(s)", "reaction_energy_eV": {"rev-vdW-DF2": -1.19, "r²SCAN+rVV10": -1.27, "optB88-vdW": -1.19, "RPBE": -1.09}}, {"step": "3/5 MoSi2(s) → 1/5 Mo3Si(s) + Si*", "times": "25/24", "reaction_energy_eV": {"rev-vdW-DF2": 0.23, "r²SCAN+rVV10": 0.28, "optB88-vdW": 0.2, "RPBE": 0.29}}, {"step": "Mo3Si(s) → 3 Mo(s) + Si*", "times": "5/24", "reaction_energy_eV": {"rev-vdW-DF2": 0.87, "r²SCAN+rVV10": 1.03, "optB88-vdW": 0.8, "RPBE": 0.95}}, {"step": "Si* + F* → SiF*", "times": "5/4", "rev-vdW-DF2": [0.08, 0.58, 6.3, 7.4, 8.2], "r²SCAN+rVV10": [0.03, 0.66, 5.4, 6.7, 7.5], "optB88-vdW": [0.04, 0.57, 6.4, 7.5, 8.2], "RPBE": [0.02, 0.62, 5.8, 7.0, 7.8], "bonds_at_the_saddle": "F–Si 1.85 Å", "log10_prefactor": 12.5}, {"step": "SiF* + F* → SiF2*", "times": "5/4", "rev-vdW-DF2": [-0.15, 0.45, 7.6, 8.4, 9.0], "r²SCAN+rVV10": [-0.18, 0.47, 7.3, 8.2, 8.8], "optB88-vdW": [-0.2, 0.46, 7.5, 8.3, 8.9], "RPBE": [-0.13, 0.52, 6.8, 7.8, 8.4], "bonds_at_the_saddle": "F–Si 1.85 Å", "log10_prefactor": 12.3}, {"step": "SiF2* + F* → SiF3*", "times": "5/4", "rev-vdW-DF2": [-0.35, 0.08, 11.5, 11.7, 11.8], "r²SCAN+rVV10": [-0.41, 0.11, 11.2, 11.4, 11.6], "optB88-vdW": [-0.4, 0.08, 11.5, 11.6, 11.7], "RPBE": [-0.32, 0.17, 10.6, 10.9, 11.1], "bonds_at_the_saddle": "Si–F 2.72 Å", "log10_prefactor": 12.4}, {"step": "SiF3* + F* → SiF4*", "times": "5/4", "rev-vdW-DF2": [0.43, 1.08, 0.5, 2.5, 3.9], "r²SCAN+rVV10": [0.26, 1.06, 0.8, 2.7, 4.1], "optB88-vdW": [0.44, 1.1, 0.4, 2.4, 3.8], "RPBE": [0.26, 1.31, -1.9, 0.5, 2.2], "bonds_at_the_saddle": "Si–F 2.03 Å", "log10_prefactor": 12.0}, {"step": "SiF4* → SiF4(g)", "times": "5/4", "rev-vdW-DF2": [0.21, 0.21, 13.0, 13.1, 13.1], "r²SCAN+rVV10": [0.28, 0.28, 12.4, 12.7, 12.9], "optB88-vdW": [0.29, 0.29, 12.2, 12.6, 12.8], "RPBE": [-0.1, 0.0, 13.0, 13.1, 13.1], "log10_prefactor": 15.0}]}, {"dose": "SiH4", "sum": "13/8 Mo(s) + 13/4 SiH4(g) → 13/8 MoSi2(s) + 13/2 H2(g)", "steps": [{"step": "SiH4(g) → SiH4*", "times": "13/4", "rev-vdW-DF2": [-1.39, 0.0, 5.2, 5.1, 5.1], "r²SCAN+rVV10": [-1.52, 0.0, 5.2, 5.1, 5.1], "optB88-vdW": [-1.25, 0.0, 5.2, 5.1, 5.1], "RPBE": [-0.84, 0.0, 5.2, 5.1, 5.1]}, {"step": "SiH4* → SiH3* + H*", "times": "13/4", "rev-vdW-DF2": [0.13, 0.2, 11.7, 12.0, 12.2], "r²SCAN+rVV10": [0.06, 0.23, 11.3, 11.7, 12.0], "optB88-vdW": [0.25, 0.25, 10.9, 11.4, 11.7], "RPBE": [0.23, 0.23, 11.1, 11.5, 11.9], "bonds_at_the_saddle": "Si–H 2.41 Å", "log10_prefactor": 13.8}, {"step": "SiH3* → SiH2* + H*", "times": "13/4", "rev-vdW-DF2": [0.09, 0.1, 11.9, 12.1, 12.3], "r²SCAN+rVV10": [0.13, 0.13, 11.4, 11.7, 12.0], "optB88-vdW": [0.1, 0.1, 11.8, 12.0, 12.2], "RPBE": [0.14, 0.14, 11.3, 11.6, 11.9], "bonds_at_the_saddle": "Si–H 2.32 Å", "log10_prefactor": 13.0}, {"step": "SiH2* → SiH* + H*", "times": "13/4", "rev-vdW-DF2": [0.23, 0.23, 10.7, 11.2, 11.5], "r²SCAN+rVV10": [0.19, 0.19, 11.1, 11.5, 11.8], "optB88-vdW": [0.29, 0.29, 10.1, 10.6, 11.1], "RPBE": [0.28, 0.28, 10.1, 10.7, 11.1], "bonds_at_the_saddle": "Si–H 2.43 Å", "log10_prefactor": 13.2}, {"step": "SiH* → Si* + H*", "times": "13/4", "rev-vdW-DF2": [0.02, 0.29, 10.3, 10.8, 11.1], "r²SCAN+rVV10": [0.04, 0.39, 9.2, 9.9, 10.3], "optB88-vdW": [0.14, 0.35, 9.6, 10.2, 10.6], "RPBE": [0.16, 0.37, 9.5, 10.1, 10.5], "bonds_at_the_saddle": "Si–H 1.86 Å", "log10_prefactor": 13.3}, {"step": "3 Mo(s) + Si* → Mo3Si(s)", "times": "13/24", "reaction_energy_eV": {"rev-vdW-DF2": -0.87, "r²SCAN+rVV10": -1.03, "optB88-vdW": -0.8, "RPBE": -0.95}}, {"step": "5/4 Mo3Si(s) + Si* → 3/4 Mo5Si3(s)", "times": "0.4333", "reaction_energy_eV": {"rev-vdW-DF2": -0.36, "r²SCAN+rVV10": -0.43, "optB88-vdW": -0.37, "RPBE": -0.46}}, {"step": "1/7 Mo5Si3(s) + Si* → 5/7 MoSi2(s)", "times": "2.275", "reaction_energy_eV": {"rev-vdW-DF2": -0.2, "r²SCAN+rVV10": -0.25, "optB88-vdW": -0.17, "RPBE": -0.26}}, {"step": "2 H* → H2*", "times": "13/2", "rev-vdW-DF2": [-0.2, 0.04, 13.0, 13.1, 13.1], "r²SCAN+rVV10": [-0.16, 0.1, 13.0, 13.1, 13.1], "optB88-vdW": [-0.27, 0.0, 13.0, 13.1, 13.1], "RPBE": [-0.3, 0.0, 13.0, 13.1, 13.1], "bonds_at_the_saddle": "H–H 1.39 Å", "log10_prefactor": 13.4}, {"step": "H2* → H2(g)", "times": "13/2", "rev-vdW-DF2": [0.38, 0.38, 11.6, 12.2, 12.5], "r²SCAN+rVV10": [0.45, 0.45, 10.9, 11.5, 12.0], "optB88-vdW": [0.32, 0.32, 12.2, 12.6, 12.9], "RPBE": [0.16, 0.16, 13.0, 13.1, 13.1], "log10_prefactor": 15.5}]}]}, "competing_reactions": {"fastest_steps_of_each_reactant_and_ligand": {"MoF5*": [{"step": "MoF5* → MoF4* + F*", "values": "as above"}, {"step": "MoF5* + SiH3* → MoF4* + SiH3F*", "rev-vdW-DF2": [-1.02, 0.5, 7.3, 8.2, 8.9], "r²SCAN+rVV10": [-0.91, 0.54, 6.8, 7.9, 8.6], "optB88-vdW": [-1.05, 0.49, 7.3, 8.3, 8.9], "RPBE": [-1.26, 0.54, 6.8, 7.9, 8.6], "bonds_at_the_saddle": "Mo–F 2.70 Å, F–Si 2.06 Å", "log10_prefactor": 12.6}, {"step": "MoF5* + Si* → MoF4* + SiF*", "note": "Its top isn't a converged saddle, but is held where a learned potential's was.", "rev-vdW-DF2": [-0.64, 0.84, 3.8, 5.4, 6.5], "r²SCAN+rVV10": [-0.57, 1.01, 2.0, 3.9, 5.2], "optB88-vdW": [-0.69, 0.69, 5.4, 6.7, 7.6], "RPBE": [-0.96, 0.84, 3.8, 5.4, 6.5], "log10_prefactor": 12.8}, {"step": "MoF5* → MoF5(g)", "rev-vdW-DF2": [2.89, 2.89, -10.7, -5.5, -1.9], "r²SCAN+rVV10": [3.13, 3.13, -13.2, -7.6, -3.7], "optB88-vdW": [2.91, 2.91, -11.0, -5.7, -2.1], "RPBE": [1.48, 1.48, 4.3, 6.9, 8.6], "log10_prefactor": 19.9}], "SiH4*": [{"step": "SiH4* → SiH3* + H*", "values": "as above"}, {"step": "SiH4* → SiH4(g)", "rev-vdW-DF2": [1.39, 1.39, 2.0, 4.5, 6.2], "r²SCAN+rVV10": [1.52, 1.52, 0.7, 3.4, 5.3], "optB88-vdW": [1.25, 1.25, 3.5, 5.7, 7.3], "RPBE": [0.84, 0.84, 8.0, 9.4, 10.4], "log10_prefactor": 16.8}, {"step": "SiH4* + F* → SiH3* + HF*", "rev-vdW-DF2": [1.17, 1.66, -3.7, -0.7, 1.4], "r²SCAN+rVV10": [1.15, 1.83, -5.5, -2.2, 0.1], "optB88-vdW": [1.3, 1.72, -4.4, -1.3, 0.9], "RPBE": [1.16, 1.66, -3.6, -0.7, 1.4], "bonds_at_the_saddle": "Si–H 2.21 Å, H–F 1.13 Å", "log10_prefactor": 13.9}], "H2*": [{"step": "H2* → H2(g)", "values": "as above"}, {"step": "H2* → 2 H*", "rev-vdW-DF2": [0.2, 0.24, 10.7, 11.1, 11.3], "r²SCAN+rVV10": [0.16, 0.26, 11.1, 11.4, 11.6], "optB88-vdW": [0.27, 0.27, 9.9, 10.4, 10.7], "RPBE": [0.3, 0.3, 9.7, 10.2, 10.6], "bonds_at_the_saddle": "H–H 1.39 Å", "log10_prefactor": 13.2}, {"step": "H2* + F* → HF* + H*", "rev-vdW-DF2": [1.24, 1.24, 0.5, 2.7, 4.1], "r²SCAN+rVV10": [1.24, 1.26, -0.3, 1.9, 3.5], "optB88-vdW": [1.33, 1.33, -0.5, 2.2, 4.0], "RPBE": [1.23, 1.28, -0.4, 1.8, 3.4], "bonds_at_the_saddle": "H–H 1.05 Å, H–F 1.21 Å", "log10_prefactor": 13.6}]}, "the_precursor_alone": {"about": "One dose and purge of the precursor on the clean face at 400 °C, in rev-vdW-DF2's simulation.", "gases_given_off_less_taken_up_per_nm2": {"MoF5(g)": -12, "MoF4(g)": 6.9, "SiF4(g)": 3.8, "MoF6(g)": 0.14}, "left_on_each_nm2": {"F*": 18}, "one_of_its_routes": "MoF5(g) → MoF4(g) + F*", "steps": [{"step": "MoF5(g) → MoF5*", "values": "as above"}, {"step": "MoF5* → MoF4* + F*", "values": "as above"}, {"step": "MoF4* → MoF4(g)", "rev-vdW-DF2": [3.41, 3.41, -16.4, -10.3, -6.0], "r²SCAN+rVV10": [3.32, 3.32, -15.5, -9.5, -5.3], "optB88-vdW": [3.36, 3.36, -15.9, -9.9, -5.6], "RPBE": [2.08, 2.08, -2.3, 1.4, 4.0], "log10_prefactor": 19.7}]}, "by_thermodynamics": {"about": "Each reactant's most favourable overall reaction by itself or with the film, whatever its rate, among the calculated solids and this network's gases, by rev-vdW-DF2's free energy at 300 °C.", "MoF5": {"reaction": "5/4 Mo3Si(s) + MoF5(g) → 19/4 Mo(s) + 5/4 SiF4(g)", "electronic energy, and free energy at 200, 300 and 400 °C with each gas at 1 bar, in eV": {"rev-vdW-DF2": [-4.02, -3.92, -3.9, -3.89], "r²SCAN+rVV10": [-4.13, -4.03, -4.02, -4.0], "optB88-vdW": [-4.18, -4.08, -4.06, -4.05], "RPBE": [-3.56, -3.46, -3.45, -3.43]}, "agreement": "The functionals agree on the sign at 300 °C, where they differ by up to 0.61 eV, or 16% of its mean size."}, "SiH4": {"reaction": "5/4 Mo3Si(s) + SiH4(g) → 3/4 Mo5Si3(s) + 2 H2(g)", "electronic energy, and free energy at 200, 300 and 400 °C with each gas at 1 bar, in eV": {"rev-vdW-DF2": [-0.94, -1.47, -1.57, -1.67], "r²SCAN+rVV10": [-0.94, -1.47, -1.57, -1.67], "optB88-vdW": [-0.76, -1.29, -1.38, -1.49], "RPBE": [-0.76, -1.28, -1.38, -1.49]}, "agreement": "The functionals agree on the sign at 300 °C, where they differ by up to 0.19 eV, or 13% of its mean size."}, "H2": "none"}, "decomposition_in_the_gas": {"method": "Single points in Gaussian bases in our DFT code, on PBE0-D3(BJ) structures, for the single steps that a search with the learned potential OrbMol-v2 found likeliest. Saddles have transition-state theory's rates, and bonds that break without one a ceiling, from rejoining at every collision. The rates are for 10 Pa of the vapour in 100 Pa of N2, and are forward ones alone, so less is lost where the products rejoin. Surfaces, chains and routes of several steps aren't counted, and can be far faster. Against 5 measured rates of silanes' and aluminium alkyls' eliminations at high pressure, the rates were off by a mean factor of 18.1 in ωB97M-V, 19.8 in PBE0-D3(BJ) and 86.0 in r²SCAN-D4. As free-energy barriers, in ωB97M-V, 8 differences between them of over 0.2 eV (0.68 on average) were 29% off, and 100% had the right sign. So ωB97M-V missed our pass mark (tenfold, with differences under 50% off and 85% right in sign). No transition metal's rate was checked, nor the slowing at low pressure. These rates aren't in the simulation.", "MoF5": {"fastest_at_400_°C": "MoF5 → MoF4 + F", "log10 of a ceiling on the calculated channels' forward rate per second at 200, 300 and 400 °C": {"ωB97M-V": [-25.5, -18.1, -12.9], "PBE0-D3(BJ)": [-25.1, -17.8, -12.7], "r²SCAN-D4": [-29.7, -21.5, -15.8], "ωB97M(2)": [-26.7, -18.9, -13.6], "CCSD(T)": [-25.3, -17.9, -12.8]}, "notes_on_the_results": {"doubts": ["The splitting of Mo2F10 or Mo3F15 isn't counted as decomposition. In ωB97M-V, 0.483% of the formula units in 10 Pa are single MoF5 at 100 °C, and 100% at 400 °C. The total lacks their reactions with each other, and the oligomers' own channels."]}}, "SiH4": {"fastest_at_400_°C": "SiH4 → SiH2 + H2", "doubts": ["This molecule is one of the check's. At 837 °C and high pressure, ωB97M-V's rate for single molecules is 7.4 times too slow."], "log10 of the calculated channels' forward rate per second at 200, 300 and 400 °C": {"ωB97M-V": [-13.9, -9.4, -6.3], "PBE0-D3(BJ)": [-14.8, -10.2, -6.9], "r²SCAN-D4": [-15.2, -10.5, -7.2], "ωB97M(2)": [-14.9, -10.2, -7.0], "CCSD(T)": [-14.4, -9.8, -6.7]}}, "H2": {"fastest_at_400_°C": "H2 → 2 H", "log10 of a ceiling on the calculated channels' forward rate per second at 200, 300 and 400 °C": {"ωB97M-V": [-39.8, -31.6, -25.8], "PBE0-D3(BJ)": [-38.0, -30.1, -24.5], "r²SCAN-D4": [-39.4, -31.3, -25.6], "ωB97M(2)": [-39.8, -31.6, -25.8], "CCSD(T)": [-40.2, -31.9, -26.1]}}}}, "simulated_growth": {"about": "Simulated every 25 °C. Growth is the metal's atoms a nm² in the last cycle, and counts from 0.15. It's unlimited, as in chemical vapour deposition, if it's over 30 or if a dose of the precursor by itself still deposits over a quarter as much after 200 to 1,900 s of it, on the shared steps, which lack any traps or routes that this cycle's add. That deposit may then still be changing, by tenfold or more. What one reactant deposits otherwise is named at about that share, and etching is a net loss of the metal. Such rates assume an endless supply of gas. Self-limited growth needn't be saturated, since the cycle may clear the residues that stop a reactant by itself. A window is where growth is self-limited, the metal's share of the deposit is within 9 at.% of the film's, the precursor doesn't go on depositing with its residues, and no foreign solid is named. One is named only if it's favoured at the end of every dose (in unlimited growth, of the precursor's), among the elements and the incomplete set of compounds, nearly all binary, that were calculated. The face also has to hold over one atom a nm² of each of its foreign elements, even if only in whole ligands, so a solid may be favoured within a window too. Of several, the one that gains most for each of its atoms is named, though another may be more stable. All four functionals put every checked deposition from a halide, a carbonyl or RuO4 too far uphill, by about half of its enthalpy's mean size, so a lack of growth, or etching, may be false even where they agree.", "doubt": "MoF4 leaves as fast as its vapour pressure in the model allows at 100 °C in rev-vdW-DF2; 200 to 250 °C in r²SCAN+rVV10; 150 to 200 °C in optB88-vdW. That rate is an upper bound, and the pressure can be several powers of ten off, so any etching, onset or end of growth there is unsure. In rev-vdW-DF2 at 175 to 400 °C a dose converts or removes nearly all of the main solid in the one layer within reach, so with a deeper reach it might go on. Near or below the simulated amounts of F*, DFT's layers rebuild the face or react, so their saturation is unsure, and a real face may go on reacting.", "rev-vdW-DF2": {"outcomes": {"50 to 75 °C": "no growth of Mo3Si", "100 to 150 °C": "self-limited growth, off the film's composition", "175 to 650 °C": "self-limited growth, off the film's composition; a dose converts or removes nearly all of the main solid within reach, so the amounts may depend on that assumed depth"}, "°C": [100, 150, 200, 250, 300, 350, 400], "Mo in a cycle": [0.54, 6.9, 8.7, 13, 16, 19, 20], "Si in a cycle": [1.1, 14, 17, 25, 32, 37, 41], "Mo from the precursor alone": [0, 0, 0, 0, 0, 0, 0], "at_75_°C_where_the_cycles_give_no_growth": {"left_on_each_nm2": {"Si*": 17, "MoF*": 5.3}, "most_limiting_step": "MoF* → Mo* + F*, in the dose and purge of SiH4. Its barrier on the bare face is 1.07 eV. Made ten times faster both ways, it raises the growth a few cycles later from 0.052 to 0.5, the most of 21 tried that pile up no residue. Over the last 20 of 200 more cycles the mean growth is 0.5 with that haste, and 0.052 without. It makes a bare adatom, which real growth may not need."}}, "r²SCAN+rVV10": {"outcomes": {"50 to 100 °C": "no growth of Mo3Si", "125 to 175 °C": "self-limited growth, off the film's composition", "200 to 650 °C": "self-limited growth, off the film's composition; a dose converts or removes nearly all of the main solid within reach, so the amounts may depend on that assumed depth"}, "°C": [100, 150, 200, 250, 300, 350, 400], "Mo in a cycle": [0.14, 4.6, 17, 20, 15, 13, 14], "Si in a cycle": [0.28, 9.2, 34, 41, 31, 26, 27], "Mo from the precursor alone": [0, 0.0075, 0, 0, 0, 0, 0], "at_100_°C_where_the_cycles_give_no_growth": {"left_on_each_nm2": {"Si*": 18, "MoF*": 5.2}, "most_limiting_step": "MoF* → Mo* + F*, in the dose and purge of SiH4. Its barrier on the bare face is 1.11 eV. Made ten times faster both ways, it raises the growth a few cycles later from 0.14 to 1.2, the most of 24 tried that pile up no residue. Over the last 20 of 200 more cycles the mean growth is 1.2 with that haste, and 0.14 without. It makes a bare adatom, which real growth may not need."}}, "optB88-vdW": {"outcomes": {"50 °C": "no growth of Mo3Si", "75 to 125 °C": "self-limited growth, off the film's composition", "150 to 650 °C": "self-limited growth, off the film's composition; a dose converts or removes nearly all of the main solid within reach, so the amounts may depend on that assumed depth"}, "°C": [100, 150, 200, 250, 300, 350, 400], "Mo in a cycle": [2.5, 13, 18, 15, 16, 18, 20], "Si in a cycle": [5.1, 26, 35, 30, 31, 37, 41], "Mo from the precursor alone": [0.022, 0.075, 0, 0, 0, 0, 0], "at_50_°C_where_the_cycles_give_no_growth": {"left_on_each_nm2": {"Si*": 16, "MoF*": 5.3}, "most_limiting_step": "MoF* → Mo* + F*, in the dose and purge of SiH4. Its barrier on the bare face is 1.01 eV. Made ten times faster both ways, it raises the growth a few cycles later from 0.025 to 0.25, the most of 21 tried that pile up no residue. Over the last 20 of 200 more cycles the mean growth is 0.25 with that haste, and 0.025 without. It makes a bare adatom, which real growth may not need."}}, "RPBE": {"outcomes": {"50 to 75 °C": "no growth of Mo3Si", "100 to 125 °C": "self-limited growth, off the film's composition", "150 to 425 °C": "self-limited growth, off the film's composition; a dose converts or removes nearly all of the main solid within reach, so the amounts may depend on that assumed depth", "450 to 650 °C": "etching; a dose converts or removes nearly all of the main solid within reach, so the amounts may depend on that assumed depth"}, "°C": [100, 150, 200, 250, 300, 350, 400], "Mo in a cycle": [0.23, 0.49, 3.5, 6.3, 8.2, 9.7, 8.3], "Si in a cycle": [0.46, 0.98, 7.1, 12, 16, 19, 17], "Mo from the precursor alone": [0, 0, 0, 0, 0, "etches all within reach", "etches all within reach"], "at_75_°C_where_the_cycles_give_no_growth": {"left_on_each_nm2": {"Si*": 10, "MoF*": 5.3}, "most_limiting_step": "MoF* → Mo* + F*, in the dose and purge of SiH4. Its barrier on the bare face is 1.10 eV. Made ten times faster both ways, it raises the growth a few cycles later from 0.02 to 0.2, the most of 20 tried that pile up no residue. Over the last 20 of 200 more cycles the mean growth is 0.2 with that haste, and 0.02 without. It makes a bare adatom, which real growth may not need."}}, "rev-vdW-DF2, if every adsorbate crowds every other": {"50 to 75 °C": "no growth of Mo3Si", "100 to 175 °C": "self-limited growth, off the film's composition", "200 to 275 °C": "no growth of Mo3Si", "300 to 450 °C": "self-limited growth, off the film's composition; a dose converts or removes nearly all of the main solid within reach, so the amounts may depend on that assumed depth", "475 to 525 °C": "self-limited growth, off the film's composition", "550 to 650 °C": "self-limited growth, off the film's composition; a dose converts or removes nearly all of the main solid within reach, so the amounts may depend on that assumed depth"}, "rev-vdW-DF2, if a metal atom can join or leave the film with one halogen, as at a kink": {"50 to 350 °C": "self-limited growth, off the film's composition; a dose converts or removes nearly all of the main solid within reach, so the amounts may depend on that assumed depth", "375 to 650 °C": "etching; a dose converts or removes nearly all of the main solid within reach, so the amounts may depend on that assumed depth"}}, "one_simulated_cycle": {"about": "Cycle 4 of rev-vdW-DF2's simulation at 250 °C, on each nm². Only the largest amounts are given.", "doses": [{"dose": "MoF5", "gases_given_off_less_taken_up": {"MoF5(g)": -61, "MoF4(g)": 48, "SiF4(g)": 18, "SiF2(g)": 9.2, "MoF6(g)": 0.38}, "left_after_its_purge": {"F*": 18}, "change_in_solids": {"Mo(s)": 18, "MoSi2(s)": -5.0}}, {"dose": "SiH4", "gases_given_off_less_taken_up": {"H2(g)": 120, "SiH4(g)": -59, "SiHF3(g)": 5.9, "SiF2(g)": 0.027, "SiF4(g)": 0.023}, "left_after_its_purge": {"Si*": 18}, "change_in_solids": {"MoSi2(s)": 18, "Mo(s)": -18}}, {"dose": "H2", "gases_given_off_less_taken_up": {}, "left_after_its_purge": {"Si*": 18}, "change_in_solids": {}}]}, "simulated_window_up_to_400_°C": {"rev-vdW-DF2": "none", "r²SCAN+rVV10": "none", "optB88-vdW": "none", "RPBE": "none", "agreement": "No functional has one.", "rev-vdW-DF2, if every adsorbate crowds every other": "none", "rev-vdW-DF2, if a metal atom can join or leave the film with one halogen, as at a kink": "none", "self-limited growth, without the window's other conditions": {"rev-vdW-DF2": "100 to 400 °C", "r²SCAN+rVV10": "125 to 400 °C", "optB88-vdW": "75 to 400 °C", "RPBE": "100 to 400 °C"}}}